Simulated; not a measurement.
{"formula": "BaNiO3", "space_group": "P6_3/mmc", "property": "second-order optical susceptibility", "method": {"name": "the symmetry of the structure as r²SCAN+U (U = 2.4 eV on Ni) relaxed it, within 0.03 Å", "program": "dft", "known_error": "It is exact for that structure, but the relaxation can lose a weak distortion, and can't find one that the starting structure's symmetry forbids."}, "notes": ["The remaining notes are on the crystal's structure and ground state.", "In a compound of low-spin Fe, Co or Ni without moments, the gap in r²SCAN+U can be too wide as well as too narrow."], "structure": {"cell": {"a": 5.65, "c": 4.779}, "sites": [["Ba", "2c", "1/3", "2/3", 0.25], ["Ni", "2a", 0, 0, 0], ["O", "6h", 0.8531, 0.7062, 0.25]], "relaxed_in": "r²SCAN+U (U = 2.4 eV on Ni)", "starting_structure": "a calculated one from the Materials Project"}, "values": {"powder_d_pm_per_V": 0.0, "largest_d_with_pump_and_harmonic_polarised_alike_pm_per_V": 0.0}, "ground_state": {"method": "r²SCAN+U", "program": "dft", "energy_above_hull_meV_per_atom": 0, "magnetic_order": "none"}, "notes_on_the_results": {"notes": ["It is zero, since the crystal has an inversion centre.", "The remaining notes are on the crystal's structure and ground state.", "The crystal's relaxation began in space group P6_3mc with 10 atoms in the primitive cell, and ended within 0.03 Å of the higher symmetry of space group P6_3/mmc."]}}